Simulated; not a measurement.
{"formula": "Pd7Al3", "space_group": "C2/m", "property": "Bader charges", "method": {"name": "r²SCAN, with Bader's analysis of the density", "program": "our DFT code", "known_error": "In our tests on over 100 crystals, our DFT code's and VASP's mean charges of an element differed by 0.01 e in the median, and by about 0.3 e at most, in perchlorates, where our DFT code's match a calculation with all the electrons."}, "notes": ["Sites are numbered by element in the order of the structure's list, and are given only where an element's atoms differ by 0.05 e or more.", "A Bader charge is not an oxidation state: in a salt it's usually smaller, and in an alloy it also counts how the atoms share the space.", "Our own script averages the atoms' charges, and gives any maximum of the density on a bond between two like atoms of a non-metal or metalloid to those atoms.", "Electrons between the atoms, as in an electride, count as an atom's unless the density has a maximum there."], "values": {"mean_charges_e": {"Pd": -0.82, "Al": 1.91}, "charges_of_unlike_sites_e": {"Pd1": -0.83, "Pd2": -0.94, "Pd3": -0.81, "Pd4": -0.69, "Al1": 1.85, "Al2": 1.93}, "mean_basin_volumes_Å3": {"Pd": 17.9, "Al": 6.2}}, "structure": {"cell": {"a": 13.567, "b": 4.061, "c": 5.412, "beta": 104.68}, "sites": [["Pd", "2a", 0, 0, 0], ["Pd", "4i", 0.2071, 0, 0.6399], ["Pd", "4i", 0.3756, 0, 0.116], ["Pd", "4i", 0.4171, 0, 0.643], ["Al", "2c", 0, 0, 0.5], ["Al", "4i", 0.1921, 0, 0.1574]], "relaxed_in": "r²SCAN", "starting_structure": "a calculated one, made by putting other elements into a structure from the Materials Project or the Crystallography Open Database and relaxing it with the learned potential PET-OMat"}, "ground_state": {"method": "r²SCAN", "program": "our DFT code", "energy_above_hull_meV_per_atom": 1, "magnetic_order": "none"}, "run_times": {"this_property": ["Our DFT code, r²SCAN single point with Bader charges (10 atoms, 675 k-points): 18 s on 16 vCPUs (AMD EPYC)."]}}